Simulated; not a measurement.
{"step": "H2O* + I* → HI* + OH*", "face": "Ru(0001)", "about": "Part of a network of reactions for the thermal atomic layer deposition of Ru on itself. The slab was cut from the crystal at rev-vdW-DF2's lattice (a = 2.711, c = 4.276 Å), and is 6.4 Å thick, with its lowest 50% of atoms held. In rev-vdW-DF2's tests of this slab with Cl, CO and an adatom, a finer k-mesh than the energies' moved an energy of adsorption by up to 0.01 eV (0.5%), a wider cell (where the site was the same) by 0.01 eV (0.6%), and more held layers by 0.07 eV (3.3%), where the percentages are of those energies' mean size.", "method": "Plane-wave PAW DFT in our DFT code. rev-vdW-DF2 made the structures and vibrations, from starts that learned potentials proposed, and r²SCAN+rVV10, optB88-vdW and RPBE are single points on those structures. optB88-vdW is close kin to rev-vdW-DF2, so their agreement shows little, and RPBE has no dispersion, so it binds large fragments too weakly. A star marks what is adsorbed. Each fragment is alone in its cell on a clean face, where a film that grows is crowded and rough. Energies are electronic, with no zero-point energy unless they say so. The slab is Ru64, with its lowest 32 atoms held, in a cell of 1.02 nm² by 22.5 Å, with a dipole correction. Its k-mesh is 2×2 shifted for structures and 3×3 shifted for energies, which are extrapolated from a Gaussian smearing of 0.2 eV. Each energy had a search for lower electronic states. rev-vdW-DF2's also tested for a magnet, and the other methods have spin only where it found one. Wavenumbers are with the slab held still, so by the reduced mass the stretch of a bond to one of its atoms is too low, by up to about half where that atom is much the lighter. Reactants and products are each at their lowest found, and apart, from runs that aren't among those timed here. Atoms count as bonded within 1.22 times the sum of their covalent radii plus 0.1 Å, and hollows of different stacking aren't told apart.", "search": "The learned potential PET-MAD began 18 scans and 40 guesses with the bonds half made, and refined the lowest, which it also tried at 24 other places. Another learned potential climbed from 32 copies of the lowest tops. DFT tried 4 of the lowest paths, and a lower one may exist. Moves between sites and conformers are taken to be faster than the step. One calculator jumped between all these structures, which is the likely cause of any warning on its trajectory's energy.", "known_errors": ["Against 15 barriers of small molecules on Ru, Rh, Ir and NiAl, derived from measurements (three are those of functionals that match molecular beams, one of them RPBE), the mean absolute error was 0.41 eV (46% of the mean size) in rev-vdW-DF2, 0.50 (55%) in r²SCAN+rVV10, 0.35 (39%) in optB88-vdW and 0.16 (18%) in RPBE. On average rev-vdW-DF2 put the 7 from the gas 0.56 eV (77%) too low, the 5 splittings on the surface 0.29 eV (31%) too low and the 3 recombinations 0.28 eV (22%) too high. In rev-vdW-DF2, 29 differences between them of over 0.2 eV (0.87 on average) were 58% off, and 86% had the right sign. So rev-vdW-DF2 missed our pass mark (0.2 eV and 25%, with differences under 50% off and 85% right in sign). RPBE met it. Trends between faces are barely tested. No measured case had a halogen, a precursor or a large ligand, or was on Mo or a silicide.", "A random 162 steps were searched again on PET-MAD alone, about three times as hard and from another seed. In rev-vdW-DF2 its top was over 0.1 eV lower (about 14% of a typical barrier) in 24, and that much higher in 11. Only 10 of the lower ones were converged saddles that lead to the products, and those were at most 0.5 eV lower.", "As a test of the program alone, VASP made r²SCAN+rVV10 single points on the same structures for 1099 steps of smaller fragments without spin. Its barriers differed from our DFT code's by a mean 0.004 eV (0.6% of their mean size), and by at most 0.03."], "outcome": "The top is a saddle that was converged on DFT's forces, with a negative curvature along its mode. DFT relaxations from its two sides gave the structures before and after it. Those could stop at 0.05 eV/Å, so either may be a shelf and no true minimum.", "top_above_the_reactants_eV": {"rev-vdW-DF2": 1.82, "r²SCAN+rVV10": 1.93, "optB88-vdW": 1.8, "RPBE": 1.98, "range": "0.18 eV, 10% of their mean size (0.13 eV without RPBE)"}, "reaction_energy_eV": {"rev-vdW-DF2": 1.89, "r²SCAN+rVV10": 2.02, "optB88-vdW": 1.83, "RPBE": 1.96, "range": "0.19 eV, 10% of their mean size (0.19 eV without RPBE)", "signs": "agree"}, "rates": {"about": "By transition-state theory, at kT/h over the highest in free energy of the top and the two sides, with no tunnelling, diffusion or count of equivalent paths. Where two fragments meet, a constant is per site, and is to be multiplied by both coverages. The adsorbate's atoms vibrate harmonically on a rigid slab, with imaginary modes and those under 50 cm⁻¹ raised to that, which understates the entropy of what is loosely bound.", "°C": [200, 300, 400], "forward": {"rev-vdW-DF2_zero_point_change_to_the_top_eV": -0.16, "rev-vdW-DF2_prefactor_over_the_top_at_300_°C_per_s": "6.0e+11", "log10_rate_constant_per_s": {"rev-vdW-DF2": [-6.0, -2.9, -0.7], "r²SCAN+rVV10": [-7.2, -3.8, -1.4], "optB88-vdW": [-5.8, -2.7, -0.5], "RPBE": [-7.6, -4.2, -1.8], "range": [1.8, 1.5, 1.3], "range_without_RPBE": [1.4, 1.1, 0.9]}}, "backward": {"rev-vdW-DF2_zero_point_change_to_the_top_eV": -0.01, "rev-vdW-DF2_prefactor_over_the_top_at_300_°C_per_s": "1.2e+12", "log10_rate_constant_per_s": {"rev-vdW-DF2": [12.8, 12.7, 12.6], "r²SCAN+rVV10": [13.0, 13.0, 12.8], "optB88-vdW": [12.4, 12.4, 12.3], "RPBE": [11.9, 11.9, 11.9], "range": [1.1, 1.1, 0.9], "range_without_RPBE": [0.6, 0.6, 0.5]}}}, "in_rev-vdW-DF2": {"apart": {"H2O*": "O to 1 Ru", "I*": "I to 3 Ru", "HI*": "I to 1 Ru", "OH*": "O to 3 Ru"}, "along_the_path": {"before": {"eV_against_the_top_on_the_structures_mesh": -1.84, "parting_O1–H2_Å": 0.98, "forming_H2–I4_Å": 4.06, "bonded": "O to 1 Ru; I to 3 Ru"}, "top": {"eV_against_the_top_on_the_structures_mesh": 0.0, "parting_O1–H2_Å": 2.15, "forming_H2–I4_Å": 1.71, "bonded": "O to 2 Ru; I to 2 Ru"}, "after": {"eV_against_the_top_on_the_structures_mesh": -0.05, "parting_O1–H2_Å": 2.84, "forming_H2–I4_Å": 1.73, "bonded": "O to 3 Ru; I to 3 Ru"}}, "at_the_top": {"bonds_to_the_slab_Å": {"O1–Ru(s)": [2.17, 2.2], "I4–Ru(s)": [2.7, 2.79]}, "own_bonds_Å": {"O1–H3": 0.98, "H2–I4": 1.71}, "bader_charge_e": -0.35, "bader_charges_e": {"O1": -1.07, "H2": -0.0, "H3": 0.55, "I4": 0.18}, "work_function_eV": {"clean": 5.3, "with_it": 4.4}, "d_band_centre_of_the_bonded_atoms_when_clean_eV": -1.46, "largest_move_of_a_slab_atom_Å": 0.07, "wavenumbers_cm-1": "71i 47 86 107 178 273 387 397 538 601 1675 3582", "structure_Å": "O1 0.00 0.00 1.72; H2 -1.27 1.46 2.67; H3 0.61 -0.41 2.36; I4 -1.60 3.11 2.39; Ru(s) -0.33 -1.36 0.03; Ru(s) 1.00 0.90 0.02; Ru(s) -3.09 3.32 0.04; Ru(s) -0.33 3.33 0.01"}}, "notes": ["In rev-vdW-DF2, r²SCAN+rVV10 the top lies below the reactants or the products, so the barrier is only the rise to the higher of those."], "run_times": ["a search for a fragment's poses with the learned potential PET-MAD (67 atoms): 61 s on 16 vCPUs (AMD EPYC).", "a search for a step's saddles with the learned potential PET-MAD (68 atoms): 1,774 s on 16 vCPUs (AMD EPYC).", "rev-vdW-DF2 search for a saddle and its ends in our DFT code, with the learned potential PET-MAD choosing the steps, 2 runs (68 atoms): 493 to 1,235 s each on 16 vCPUs (AMD EPYC).", "rev-vdW-DF2 relaxation of a slab in our DFT code (64 atoms): 29 s on 16 vCPUs (AMD EPYC).", "rev-vdW-DF2 single point on a slab in our DFT code, with a search for lower electronic states, 3 runs (64 to 68 atoms): 16 to 311 s each on 16 vCPUs (AMD EPYC).", "r²SCAN+rVV10 single point on a slab in our DFT code, with a search for lower electronic states, 2 runs (64 to 68 atoms): 130 to 156 s each on 16 vCPUs (AMD EPYC).", "optB88-vdW single point on a slab in our DFT code, with a search for lower electronic states, 2 runs (64 to 68 atoms): 32 to 57 s each on 16 vCPUs (AMD EPYC).", "RPBE single point on a slab in our DFT code, with a search for lower electronic states, 2 runs (64 to 68 atoms): 24 to 45 s each on 16 vCPUs (AMD EPYC).", "searches for saddles and their ends with a learned potential, and not DFT (68 atoms): 8 s on one shared H100.", "rev-vdW-DF2 force constants of an adsorbate by finite differences in our DFT code (68 atoms): 409 s on 16 vCPUs (AMD EPYC)."]}